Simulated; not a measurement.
{"formula": "HfIr3B4", "space_group": "P6_3/m", "property": "optical response and colour of a metal", "method": {"name": "r²SCAN", "program": "dft", "known_error": "In our tests on 21 metals, its reflectance near 633 nm missed the measured one by 4 percentage points in the median, but by 19 to 28 in copper, TiN and AuAl₂, and in an earlier test by 38 in VN."}, "notes": ["The spectrum is that of independent particles, without local fields or spin–orbit coupling. The free electrons' damping isn't calculated, but taken as 0.1 eV. The transitions between bands are smeared by 0.1 eV, and their lifetimes, which would smooth peaks and dips, are left out.", "A reflectance is a flat surface's at normal incidence, and the colour is that of its mirror reflection in daylight. They and ε are means over polarisations. The film is free-standing and has that mean ε, and the sunlight is AM1.5G. The sphere is far smaller than the wavelength, and a value for a range is a mean over photon energy. The dip is the lowest clear local minimum from 390 to 750 nm, and its place is only rough.", "The lowest plasmon is taken as the first energy at which ε₁ rises through zero with an ε₂ under 2, or under 5 if that zero is sharp."], "structure": {"cell": {"a": 7.577, "c": 3.509}, "sites": [["Hf", "2c", "1/3", "2/3", 0.25], ["Ir", "6h", 0.3325, 0.0762, 0.25], ["B", "2b", 0, 0, 0], ["B", "6h", 0.4483, 0.3976, 0.25]], "relaxed_in": "r²SCAN", "starting_structure": "a calculated one from the Materials Project"}, "values": {"unscreened_plasma_energy_of_free_electrons_eV": 3.01, "least_unscreened_plasma_energy_over_polarisations_eV": 2.37, "polarisation_of_plasmon_and_onset": "along c", "lowest_plasmon_eV": null, "interband_onset_eV": null, "reflectance_percent": {"450 nm": 45, "550 nm": 46, "633 nm": 47, "650 nm": 46}, "permittivity_at_633_nm": {"ε1": 17, "ε2": 18}, "dip_in_reflectance": {"wavelength_nm": 440, "reflectance_percent": 45}, "interband_ε2": {"0.5 eV": 19, "0.75 eV": 25, "1 eV": 18, "1.25 eV": 18, "1.5 eV": 16, "2 eV": 19, "3 eV": 17, "5 eV": 12}, "colour_CIELAB": {"L*": 74, "a*": -1, "b*": 1, "C*": 2}, "sunlight_absorbed_by_an_opaque_piece_percent": 52, "daylight_through_a_10_nm_film_percent": 22, "width_of_hyperbolic_range_eV": 0.0, "absorption_of_a_small_sphere_in_water_um2_per_um3": {"400 to 700 nm": 8.2, "700 to 1350 nm": 4.4}, "mean_interband_ε2_from_800_to_2500_nm": 20}, "ground_state": {"method": "r²SCAN", "program": "dft", "energy_above_hull_meV_per_atom": 20, "magnetic_order": "none"}, "notes_on_the_results": {"notes": ["The free electrons' plasma energy is 3.01 eV (2.4 across c and 4.0 along c). The plasmon is given for light polarised along c, where the crystal conducts best. That polarisation's ε₁ first rises through zero at 1.11 eV, but with an ε₂ of 9.5 that is too damped to count as a plasmon. That polarisation has no plasmon up to 24 eV.", "Up to 8 eV, the mean ε₂ of the transitions between bands has local peaks of 27 at 0.7 eV, 20 at 2.5 eV and 22 at 3.6 eV. For light polarised along c, the ε₂ of the transitions between bands is already over 1 at 0.3 eV, the lowest energy that is looked at, so no onset is given.", "Between 0.5 and 5 eV, a small sphere of it in water absorbs with its most prominent peak at 1.10 eV, where its cross-section for each volume is 5.2 μm² per μm³ and ε is −0.25 + 9.6i for the polarisation that absorbs most. By 5 eV that cross-section has risen further, to 41. The sphere's plasmon needs ε₁ near −3.5 and a small ε₂.", "From 7.02 eV to 7.85 eV, ε₁ is negative for one polarisation and positive for another, and that is the widest of several such stretches. But to count as hyperbolic it has to be larger in size than ε₂ in both, and no such range is 0.05 eV wide. Within that stretch it comes nearest at 7.32 eV, where ε is −1.0 + 8.6i across c and 1.5 + 8.2i along c."]}, "run_times": {"this_property": ["r²SCAN single point with independent-particle optics (16 atoms, 432 k-points, 98 empty bands): 40 min on 4 vCPUs (AMD EPYC)."]}}